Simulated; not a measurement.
{"material": "amorphous Si₈₂Al₁₈ oxynitride with 74% N", "family": "silicate glasses and oxynitrides", "design": {"base": "Si", "second": "Al", "second_percent": 18, "third": null, "third_percent": 0, "fourth": null, "fourth_percent": 0, "nitrogen": 74}, "nominal_atomic_percent": {"Al": 7.52, "N": 43.09, "O": 15.14, "Si": 34.25}, "method": "One cell of this glass, which learned potentials quenched from the melt and DFT then relaxed. One cell's values scatter about the glass's. Springs kept the hot anions from pairing. So fast a quench leaves more disorder than a real glass has, and the composition may really crystallise or unmix. VASP then calculated the cells in r²SCAN+rVV10 at one k-point, without spin. A cell counts as relaxed if no force is over 0.15 eV/Å. A learned potential proposes how the ions follow a strain or a field, and directions in which it slides are pinned. That can leave one cell's modulus a fifth too high. The moduli are Voigt's averages, an upper bound. Neighbours are counted within 1.32 times the cation's usual distance to its three nearest anions, and their means are over the cations. The mean bond length averages each kind of bond's median. The formation energy is from the elements' crystals and molecules, whose runs had their own cutoff and k-meshes, with no correction. The electrons' responses are plain r²SCAN's. The spectrum is of independent electrons on a finer mesh, with the empty bands raised by HSE06's shift. Tauc's line is fitted where α is 30,000 to 200,000 per cm, and no gap is given where it ends well below the cells' lowest transitions. The index is at 633 nm, from ε∞ in a finite field, with that spectrum's dispersion.", "check_against_measurements": {"summary": "Against measurements on dense films and bulk glasses of oxides and oxynitrides, this method's mean error, and its root-mean-square error in a change, were: density 1% low and 5% (45 cases); Young's modulus 18% low and 21% (29 cases); index 1% high and 3% (34 cases); dielectric constant κ 3% low and 37% (76 cases); Tauc gap 13% low and 23% (31 cases, and 1 with no value). Over amorphous materials of all sorts, they were 1% high and 2% for 50 bond lengths, and 1% high and 13% for 53 coordination numbers. No formation energy or thermal conductivity was compared.", "properties": {"density": {"bar": "met", "least_change_taken_as_resolved": "12%"}, "Young's modulus": {"bar": "missed, with an error in a change of 21% (23% among films), against a bar of 11% and 64% for predicting no change", "least_change_taken_as_resolved": "26%"}, "refractive index": {"bar": "missed, with an error in a change of 4.1% among films, against a bar of 3.5% and 19% for predicting no change", "least_change_taken_as_resolved": "7%"}, "dielectric constant κ": {"bar": "missed, with an error in a change of 37% (45% among films), against a bar of 15% and 90% for predicting no change", "least_change_taken_as_resolved": "45%"}, "Tauc gap": {"bar": "missed, with an error in a change of 23%, against a bar of 9% and 39% for predicting no change", "least_change_taken_as_resolved": "26%"}, "mean bond length": {"bar": "missed, with an error in a change of 2.7% among films, against a bar of 2% and 22% for predicting no change", "least_change_taken_as_resolved": "4%"}, "mean coordination number": {"bar": "missed, with an error in a change of 13% (15% among films), against a bar of 10% and 69% for predicting no change", "least_change_taken_as_resolved": "17%"}}}, "atoms_in_the_cell": {"Al": 7, "N": 43, "O": 14, "Si": 34}, "density_g_per_cm3": 2.93, "youngs_modulus_gpa": 204.803, "mean_coordination": 4.049, "mean_bond_length_angstrom": 1.741, "formation_energy_ev_per_atom": -1.54, "static_dielectric_constant": 7.565, "refractive_index": 1.909, "tauc_gap_ev": 5.111, "bulk_modulus_gpa": 146.03, "shear_modulus_gpa": 80.87, "electronic_dielectric_constant": 3.557, "hse06_gap_between_levels_at_gamma_ev": 4.688, "failures": [], "structure_from_the_learned_potential": {"cubic_cell_side_angstrom": 10.383, "positions_angstrom": {"Al": [[3.042, 0.523, 0.609], [4.953, 2.69, 4.715], [0.422, 5.218, 4.429], [10.235, 2.25, 9.818], [8.6, 5.022, 9.617], [8.511, 9.446, 1.971], [3.079, 5.108, 6.195]], "N": [[6.666, 0.36, 5.889], [4.077, 2.43, 3.14], [5.7, 2.725, 7.426], [3.432, 5.127, 2.02], [2.032, 6.965, 0.398], [6.8, 2.648, 4.801], [4.907, 0.655, 1.425], [1.135, 5.589, 8.135], [7.587, 7.515, 7.207], [4.054, 1.375, 5.838], [2.967, 7.329, 3.129], [0.999, 8.954, 4.291], [5.565, 7.513, 1.559], [4.804, 3.222, 0.152], [0.096, 8.003, 7.405], [9.408, 6.413, 5.822], [3.79, 9.282, 0.139], [0.521, 1.001, 4.35], [9.096, 9.506, 5.633], [5.139, 9.08, 6.946], [1.201, 9.324, 9.632], [10.297, 9.865, 1.817], [6.63, 1.653, 9.904], [9.318, 0.684, 9.916], [4.168, 4.42, 4.794], [5.87, 8.069, 9.446], [0.309, 2.955, 8.246], [2.499, 0.228, 2.378], [2.916, 3.627, 7.274], [9.283, 2.718, 3.089], [2.723, 8.104, 8.142], [0.46, 6.16, 2.712], [10.145, 3.728, 5.522], [1.661, 6.271, 5.485], [1.527, 3.746, 3.691], [2.078, 4.321, 10.045], [8.584, 4.709, 7.814], [8.379, 7.603, 2.318], [4.417, 6.351, 6.517], [7.045, 2.664, 2.04], [7.176, 9.715, 0.749], [9.871, 6.071, 0.077], [5.697, 6.359, 3.716]], "O": [[7.052, 5.596, 10.149], [4.454, 5.817, 10.047], [6.804, 5.243, 5.808], [9.104, 3.454, 0.23], [8.448, 2.125, 7.004], [8.411, 5.082, 2.124], [3.933, 1.557, 8.731], [6.911, 8.591, 4.179], [7.958, 0.374, 3.452], [1.129, 10.299, 6.875], [4.746, 10.161, 4.055], [1.311, 1.333, 0.19], [3.154, 8.534, 5.6], [7.404, 9.934, 8.375]], "Si": [[3.162, 3.839, 3.37], [2.617, 8.315, 9.868], [7.646, 9.887, 4.846], [6.83, 7.453, 2.983], [4.007, 0.728, 2.925], [1.034, 10.223, 3.075], [1.973, 6.448, 2.031], [0.259, 2.69, 4.209], [8.528, 3.514, 1.786], [9.416, 6.337, 1.756], [9.5, 3.401, 7.077], [1.276, 9.07, 7.951], [3.906, 7.915, 6.922], [1.679, 3.933, 8.368], [4.429, 6.61, 2.618], [3.939, 2.27, 7.224], [7.977, 5.856, 6.723], [0.281, 10.338, 0.236], [7.68, 0.296, 9.806], [2.164, 7.78, 4.584], [3.69, 4.513, 0.308], [0.352, 10.095, 5.436], [5.83, 2.065, 1.033], [5.353, 5.674, 5.252], [6.954, 2.001, 6.401], [5.391, 2.386, 9.078], [6.492, 8.645, 7.972], [7.716, 2.075, 3.502], [4.992, 10.326, 5.712], [5.482, 9.16, 0.536], [1.071, 5.838, 9.877], [9.053, 8.052, 6.493], [5.852, 6.623, 10.271], [0.524, 6.471, 6.819]]}}, "structure_relaxed_by_dft": {"cubic_cell_side_angstrom": 10.374, "positions_angstrom": {"Al": [[3.026, 0.521, 0.588], [4.94, 2.677, 4.698], [0.395, 5.235, 4.44], [10.235, 2.252, 9.813], [8.584, 5.021, 9.617], [8.494, 9.451, 1.976], [3.081, 5.107, 6.179]], "N": [[6.655, 0.358, 5.887], [4.079, 2.426, 3.119], [5.688, 2.725, 7.418], [3.435, 5.119, 2.022], [2.029, 6.958, 0.408], [6.779, 2.644, 4.793], [4.908, 0.638, 1.416], [1.126, 5.582, 8.137], [7.585, 7.503, 7.191], [4.042, 1.372, 5.829], [2.973, 7.317, 3.135], [1.006, 8.957, 4.293], [5.564, 7.505, 1.559], [4.809, 3.224, 0.151], [0.101, 7.995, 7.388], [9.408, 6.398, 5.808], [3.785, 9.272, 0.133], [0.52, 1.01, 4.351], [9.088, 9.5, 5.623], [5.142, 9.071, 6.942], [1.188, 9.305, 9.628], [10.277, 9.869, 1.822], [6.619, 1.643, 9.891], [9.312, 0.69, 9.901], [4.162, 4.413, 4.781], [5.864, 8.061, 9.43], [0.31, 2.95, 8.236], [2.49, 0.229, 2.369], [2.912, 3.635, 7.26], [9.276, 2.72, 3.092], [2.717, 8.093, 8.134], [0.457, 6.15, 2.721], [10.135, 3.732, 5.523], [1.676, 6.269, 5.484], [1.528, 3.752, 3.691], [2.084, 4.317, 10.039], [8.581, 4.707, 7.814], [8.374, 7.605, 2.323], [4.424, 6.342, 6.508], [7.045, 2.655, 2.031], [7.168, 9.702, 0.743], [9.858, 6.073, 0.081], [5.704, 6.334, 3.707]], "O": [[7.041, 5.59, 10.156], [4.447, 5.813, 10.037], [6.807, 5.222, 5.802], [9.103, 3.453, 0.23], [8.435, 2.122, 6.991], [8.403, 5.082, 2.125], [3.914, 1.565, 8.727], [6.894, 8.575, 4.188], [7.945, 0.373, 3.45], [1.127, 10.297, 6.877], [4.746, 10.153, 4.043], [1.321, 1.331, 0.182], [3.166, 8.529, 5.597], [7.41, 9.919, 8.367]], "Si": [[3.161, 3.832, 3.359], [2.613, 8.303, 9.862], [7.63, 9.875, 4.849], [6.825, 7.442, 2.983], [4.001, 0.719, 2.908], [1.028, 10.221, 3.073], [1.969, 6.446, 2.04], [0.264, 2.7, 4.209], [8.521, 3.513, 1.787], [9.408, 6.342, 1.759], [9.489, 3.396, 7.075], [1.273, 9.063, 7.947], [3.912, 7.905, 6.924], [1.679, 3.929, 8.363], [4.431, 6.594, 2.618], [3.928, 2.274, 7.211], [7.977, 5.844, 6.715], [0.273, 10.327, 0.238], [7.677, 0.295, 9.797], [2.167, 7.782, 4.582], [3.689, 4.508, 0.313], [0.35, 10.095, 5.435], [5.822, 2.059, 1.03], [5.358, 5.658, 5.245], [6.938, 1.998, 6.393], [5.389, 2.389, 9.068], [6.491, 8.635, 7.963], [7.707, 2.078, 3.5], [4.98, 10.311, 5.705], [5.471, 9.169, 0.539], [1.067, 5.835, 9.875], [9.047, 8.045, 6.478], [5.844, 6.626, 10.263], [0.534, 6.462, 6.816]]}}, "run_times": ["melt and quench on the learned potential PET-MAD-S 1.6 (with VASP's single points, to correct its pressure), 6 runs (98 to 103 atoms): 6,496 to 8,122 s each on 4 vCPUs (AMD EPYC).", "r²SCAN+rVV10 relaxation in VASP, 6 runs (98 to 103 atoms): 198 to 329 s each on 16 vCPUs (AMD EPYC, Intel Xeon).", "r²SCAN response to a field in VASP, 4 runs (98 to 103 atoms): 433 to 1,147 s each on 16 vCPUs (AMD EPYC, Intel Xeon).", "r²SCAN+rVV10 force constants in VASP, 4 runs (98 to 103 atoms): 408 to 1,226 s each on 16 vCPUs (AMD EPYC).", "r²SCAN+rVV10 elastic constants in VASP, 6 runs (98 to 103 atoms): 571 to 1,103 s each on 16 vCPUs (AMD EPYC, Intel Xeon).", "HSE06 levels in VASP, 4 runs (98 to 103 atoms): 82 to 128 s each on 16 vCPUs (AMD EPYC, Intel Xeon).", "r²SCAN optical spectrum in VASP, 4 runs (98 to 103 atoms): 306 to 576 s each on 16 vCPUs (AMD EPYC, Intel Xeon)."]}